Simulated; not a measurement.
{"formula": "La2MgRh3P4", "space_group": "P-4m2", "property": "orbital make-up of the electronic states", "method": {"name": "r²SCAN, with Löwdin's projections of the states", "program": "our DFT code", "known_error": "In our tests on 61 crystals, our DFT code and VASP agreed within 0.05 eV on a centre and 1 point on a share nine times in ten, but another choice of orbitals often changes a share by 10 to 60% of itself, and typically moves a centre by 0.1 eV, or by 0.3 for an early metal's d and 0.7 for a metal's p."}, "notes": ["Our DFT code projects the states on free atoms' orbitals, made orthogonal by Löwdin's method, and our own script averages over energy, so counts and shares are approximate.", "A shell's centre is the mean energy of the middle 80% of its filled states, over all its element's atoms, and its marks are the means around their 10% and 90% points. Its count includes its share of the bonds, so a formally empty shell has one too.", "Energies are from the Fermi level, and states are counted down to −12 eV, or −17 for La 5d and P 3p. A shell may have gaps between its marks, so its centre is a mean and needn't be a level. Weight in a distant band can pull a mark far out, and the centre too.", "Densities of states are of both spins, and are converged to about 5%, except beside narrow peaks and in dips. Those at the Fermi level are averaged over about 0.1 eV, so beside a steep edge they take in its tail.", "The rest of the states lies in shells that aren't named, such as most elements' outer s, or in no orbital, as between the atoms. Most metals' empty p shells aren't projected on, so their neighbours' counts and shares take in part of that weight.", "The d shell of La is wide enough to take in part of the neighbours' states, so its weight in the filled states and at the Fermi level can be too high.", "The f shell of La is empty in the free atom, so its count is mixed in from other states, and its weight in the filled states and at the Fermi level depends much on the projection."], "values": {"filled_shells": {"La 5d": {"electrons_per_atom": 2.3, "centre_eV": -3.07, "lower_mark_eV": null, "upper_mark_eV": -0.6}, "La 4f": {"electrons_per_atom": 0.2, "centre_eV": -1.97, "lower_mark_eV": -5.8, "upper_mark_eV": -0.3}, "Rh 4d": {"electrons_per_atom": 8.3, "centre_eV": -3.02, "lower_mark_eV": -5.7, "upper_mark_eV": -1.0}, "P 3p": {"electrons_per_atom": 3.7, "centre_eV": -4.05, "lower_mark_eV": -6.4, "upper_mark_eV": -1.1}}, "states_at_the_fermi_level_per_eV_per_atom": 0.34, "mean_states_per_eV_per_atom_in_ranges_from_the_fermi_level": {"−1.5 to 0 eV": 0.6, "−0.3 to 0 eV": 0.36, "0 to 0.3 eV": 0.33, "0 to 1.5 eV": 0.3}, "shares_at_the_fermi_level_percent": {"Rh 4d": 37, "P 3p": 28, "La 5d": 18, "La 4f": 5, "the rest": 12}, "states_at_the_fermi_level_per_eV_per_atom_of_its_element": {"La 5d": 0.31, "La 4f": 0.087, "Rh 4d": 0.43, "P 3p": 0.24}}, "structure": {"cell": {"a": 4.23, "c": 9.902}, "sites": [["La", "2g", 0, 0.5, 0.2645], ["Mg", "1a", 0, 0, 0], ["Rh", "1b", 0.5, 0.5, 0], ["Rh", "2g", 0, 0.5, 0.6044], ["P", "1c", 0.5, 0.5, 0.5], ["P", "1d", 0, 0, 0.5], ["P", "2g", 0, 0.5, 0.8536]], "relaxed_in": "r²SCAN", "starting_structure": "a calculated one from the Alexandria database"}, "ground_state": {"method": "r²SCAN", "program": "our DFT code", "energy_above_hull_meV_per_atom": 49, "magnetic_order": "none"}, "notes_on_the_results": {"notes": ["Part of La 5d lies far down, among the s bands, which pull its lower mark down to −9.3 eV, so that isn't given as a value.", "Within 1.5 eV of the Fermi level the density of states, per eV and atom and averaged over about 0.1 eV, is highest (0.90) at the lower end of that range. Within 1.5 eV of the Fermi level it is lowest (0.25) at +1.10 eV."]}, "run_times": {"this_property": ["Our DFT code, r²SCAN single point with density of states (10 atoms, 324 k-points, 1,792-point k-mesh for the density of states): 28 s on 16 vCPUs (AMD EPYC)."]}}